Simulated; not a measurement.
{"series": "Core levels after adsorption of HF on hydroxylated crystalline oxides", "what_changes": "the oxide", "about": "These values are gathered from the members' own records, and the series may have further members that aren't given here. A pair of members is compared in the methods that have both. The methods disagree on it if two put it in opposite orders, each by more than any stated margin, and it's otherwise too close to tell if one is within that margin. Signs are counted likewise. A percentage is null where the mean size is within the margin. Agreement between methods doesn't show that they're right.", "quantities": [{"quantity": "F 1s binding energy from the clean face's vacuum level, in eV", "methods_and_checks": ["Plane-wave PAW DFT in VASP 6.6.1, as the difference of total energies with and without a core hole, corrected on a surface for the hole's periodic images. Each functional takes the same structure, which r²SCAN+rVV10 in our DFT code relaxed, mostly from a learned potential's proposal. Each element's binding energies are tied to one measured line, so the functionals' agreement on their size shows little, and it's their changes between members that test them. The runs have a frozen core, and on our test molecules r²SCAN's 2p shifts of Al, Si, P and S were on average 6 to 7% larger than all-electron PySCF's, by up to 0.6 eV, and some metals' were off by as large a share or more. A small shift whose initial- and final-state parts nearly cancel can be off by a larger one. A member with unlike atoms of an element gives the sort that its note names. Unless the quantity names an element, that atom can be of another element from one member to the next, as the one that binds comes first. Outside metals each face has its own zero, its vacuum level, so a change of binding energy between faces includes that of their potentials, and spectra wouldn't show it as it stands. Members can differ in their site and coverage, and their own records have the known errors."], "members": [{"member": "hydroxylated α-Al₂O₃(0001), with 15.3 bridging OH per nm²", "note": "1s of F in HF (which has no bond to the surface), bonded to H; its sort is unchecked against measurements", "r²SCAN": 689.75, "HSE06": 689.67, "PBEsol": 689.73}, {"member": "α-cristobalite SiO₂(101) with 4.9 single silanols per nm²", "note": "1s of F in HF (which has no bond to the surface), bonded to H; its sort is unchecked against measurements", "r²SCAN": 692.52, "HSE06": 692.48, "PBEsol": 692.45}, {"member": "hydroxylated monoclinic ZrO₂(-111), with 4.5 bridging OH per nm²", "note": "1s of F in HF, bonded to H, and to Zr of the surface; its sort is unchecked against measurements", "r²SCAN": 690.26, "HSE06": 690.19, "PBEsol": 690.21}, {"member": "hydroxylated monoclinic HfO₂(-111), with 2.3 terminal OH and 2.3 bridging OH per nm²", "note": "1s of F in HF, bonded to H, and to Hf of the surface; its sort is unchecked against measurements", "r²SCAN": 691.72, "HSE06": 691.68, "PBEsol": 691.6}], "agreement": {"margin": 0.1, "all methods": {"on_each_member's_sign": {"agree": 4, "disagree": 0}, "on_each_pair's_order": {"agree": 6, "disagree": 0}}, "HSE06 against r²SCAN": {"on_each_member's_sign": {"agree": 4, "disagree": 0}, "on_each_pair's_order": {"agree": 6, "disagree": 0}, "mean_difference": -0.0575, "mean_absolute_difference_as_percent_of_the_mean_size": 0.0, "mean_absolute_difference_in_changes_between_members_as_percent_of_their_mean_size": 1.5}, "PBEsol against r²SCAN": {"on_each_member's_sign": {"agree": 4, "disagree": 0}, "on_each_pair's_order": {"agree": 6, "disagree": 0}, "mean_difference": -0.065, "mean_absolute_difference_as_percent_of_the_mean_size": 0.0, "mean_absolute_difference_in_changes_between_members_as_percent_of_their_mean_size": 3.3}}}, {"quantity": "shift from free HF's F bonded to H, in eV", "methods_and_checks": ["Plane-wave PAW DFT in VASP 6.6.1, as the difference of total energies with and without a core hole, corrected on a surface for the hole's periodic images. Each functional takes the same structure, which r²SCAN+rVV10 in our DFT code relaxed, mostly from a learned potential's proposal. Each element's binding energies are tied to one measured line, so the functionals' agreement on their size shows little, and it's their changes between members that test them. The runs have a frozen core, and on our test molecules r²SCAN's 2p shifts of Al, Si, P and S were on average 6 to 7% larger than all-electron PySCF's, by up to 0.6 eV, and some metals' were off by as large a share or more. A small shift whose initial- and final-state parts nearly cancel can be off by a larger one. A member with unlike atoms of an element gives the sort that its note names. Unless the quantity names an element, that atom can be of another element from one member to the next, as the one that binds comes first. Outside metals each face has its own zero, its vacuum level, so a change of binding energy between faces includes that of their potentials, and spectra wouldn't show it as it stands. Members can differ in their site and coverage, and their own records have the known errors."], "members": [{"member": "hydroxylated α-Al₂O₃(0001), with 15.3 bridging OH per nm²", "note": "1s of F in HF (which has no bond to the surface), bonded to H; counted from free HF's F bonded to H; its sort is unchecked against measurements", "r²SCAN": -4.56, "HSE06": -4.64, "PBEsol": -4.58}, {"member": "α-cristobalite SiO₂(101) with 4.9 single silanols per nm²", "note": "1s of F in HF (which has no bond to the surface), bonded to H; counted from free HF's F bonded to H; its sort is unchecked against measurements", "r²SCAN": -1.79, "HSE06": -1.83, "PBEsol": -1.86}, {"member": "hydroxylated monoclinic ZrO₂(-111), with 4.5 bridging OH per nm²", "note": "1s of F in HF, bonded to H, and to Zr of the surface; counted from free HF's F bonded to H; its sort is unchecked against measurements", "r²SCAN": -4.05, "HSE06": -4.12, "PBEsol": -4.1}, {"member": "hydroxylated monoclinic HfO₂(-111), with 2.3 terminal OH and 2.3 bridging OH per nm²", "note": "1s of F in HF, bonded to H, and to Hf of the surface; counted from free HF's F bonded to H; its sort is unchecked against measurements", "r²SCAN": -2.59, "HSE06": -2.63, "PBEsol": -2.71}], "agreement": {"margin": 0.1, "all methods": {"on_each_member's_sign": {"agree": 4, "disagree": 0}, "on_each_pair's_order": {"agree": 6, "disagree": 0}}, "HSE06 against r²SCAN": {"on_each_member's_sign": {"agree": 4, "disagree": 0}, "on_each_pair's_order": {"agree": 6, "disagree": 0}, "mean_difference": -0.0575, "mean_absolute_difference_as_percent_of_the_mean_size": 1.8, "mean_absolute_difference_in_changes_between_members_as_percent_of_their_mean_size": 1.5}, "PBEsol against r²SCAN": {"on_each_member's_sign": {"agree": 4, "disagree": 0}, "on_each_pair's_order": {"agree": 6, "disagree": 0}, "mean_difference": -0.065, "mean_absolute_difference_as_percent_of_the_mean_size": 2.0, "mean_absolute_difference_in_changes_between_members_as_percent_of_their_mean_size": 3.3}}}, {"quantity": "shift from the substrate's own line, of a surface atom that the species has changed, in eV", "methods_and_checks": ["Plane-wave PAW DFT in VASP 6.6.1, as the difference of total energies with and without a core hole, corrected on a surface for the hole's periodic images. Each functional takes the same structure, which r²SCAN+rVV10 in our DFT code relaxed, mostly from a learned potential's proposal. Each element's binding energies are tied to one measured line, so the functionals' agreement on their size shows little, and it's their changes between members that test them. The runs have a frozen core, and on our test molecules r²SCAN's 2p shifts of Al, Si, P and S were on average 6 to 7% larger than all-electron PySCF's, by up to 0.6 eV, and some metals' were off by as large a share or more. A small shift whose initial- and final-state parts nearly cancel can be off by a larger one. A member with unlike atoms of an element gives the sort that its note names. Unless the quantity names an element, that atom can be of another element from one member to the next, as the one that binds comes first. Outside metals each face has its own zero, its vacuum level, so a change of binding energy between faces includes that of their potentials, and spectra wouldn't show it as it stands. Members can differ in their site and coverage, and their own records have the known errors."], "members": [{"member": "hydroxylated monoclinic ZrO₂(-111), with 4.5 bridging OH per nm²", "note": "3d5/2 of surface Zr bonded to 7 O, and to F of the species; its sort is unchecked against measurements", "r²SCAN": 0.38, "HSE06": 0.39, "PBEsol": 0.36}, {"member": "hydroxylated monoclinic HfO₂(-111), with 2.3 terminal OH and 2.3 bridging OH per nm²", "note": "4f7/2 of surface Hf bonded to 6 O, and to F of the species; its sort is unchecked against measurements", "r²SCAN": 0.3, "HSE06": 0.32, "PBEsol": 0.29}], "agreement": {"margin": 0.1, "all methods": {"on_each_member's_sign": {"agree": 2, "disagree": 0}, "on_each_pair's_order": {"agree": 0, "disagree": 0, "too_close_to_tell": 1}}, "HSE06 against r²SCAN": {"on_each_member's_sign": {"agree": 2, "disagree": 0}, "on_each_pair's_order": {"agree": 0, "disagree": 0, "too_close_to_tell": 1}, "mean_difference": 0.015, "mean_absolute_difference_as_percent_of_the_mean_size": 4.4, "mean_absolute_difference_in_changes_between_members_as_percent_of_their_mean_size": null}, "PBEsol against r²SCAN": {"on_each_member's_sign": {"agree": 2, "disagree": 0}, "on_each_pair's_order": {"agree": 0, "disagree": 0, "too_close_to_tell": 1}, "mean_difference": -0.015, "mean_absolute_difference_as_percent_of_the_mean_size": 4.4, "mean_absolute_difference_in_changes_between_members_as_percent_of_their_mean_size": null}}}]}